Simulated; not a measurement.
{"formula": "YSi3", "space_group": "I4/mmm", "property": "surface energy and work function", "of": {"face": "(0 0 1)", "terminations": ["2 Y, with Y at 0.86 Å beneath it as cut", "Y, with 4 Si at 0.65 Å beneath it as cut"]}, "method": {"name": "r²SCAN on a slab", "program": "dft", "known_error": "In our r²SCAN tests, work functions were 0.2 eV too low on average and up to 0.7 (37 faces of 16 crystals), and five elements' mean surface energies within 21% of measurement; compounds' are untested."}, "notes": ["The surface stress is rough: in our test on one face of a metal, it went from 0.8 to 1.9 N/m with the mesh and the thickness.", "The cut breaks 38.4 Y–Si (2.98 to 3.05 Å) bonds per nm², for the two new faces together.", "The slab's two sides differ, so its energy and stress are their means, and any pair of numbers is in the order of the terminations.", "The slab is bare and stoichiometric. A learned potential (PET-OMat) chose its cut and starting positions, from which r²SCAN relaxed it, with its middle held. A reconstruction may have been missed, and no other thickness was tried.", "The remaining notes are on the crystal's structure and ground state.", "A real form can lie above another if it is made at high pressure or temperature. DFT can also misrank two forms, as r²SCAN puts rutile above anatase, and hcp Co above bcc."], "caution": "Some of these results are doubtful; see the notes after them.", "structure": {"cell": {"a": 7.213, "c": 10.865}, "sites": [["Y", "4d", 0, 0.5, 0.25], ["Y", "4e", 0, 0, 0.1707], ["Si", "8i", 0.3287, 0, 0], ["Si", "16m", 0.187, 0.187, 0.3896]], "relaxed_in": "r²SCAN", "starting_structure": "a calculated one from the Materials Project", "slab": {"atoms": 32, "thickness_A": 10.9, "surface_cell": {"a": 7.21, "b": 7.21, "gamma": 90.0}}}, "values": {"mean_surface_energy_J_per_m2": 1.18, "work_function_eV": [2.9, 3.4], "mean_tensile_surface_stress_averaged_over_directions_N_per_m": 2.0, "outer_atoms_move_out_from_slab_middle_A": [{"Y": -0.2}, {"Y": -0.17}]}, "ground_state": {"method": "r²SCAN", "program": "dft", "energy_above_hull_meV_per_atom": 161, "magnetic_order": "none"}, "notes_on_the_results": {"notes": ["The final run, on a finer mesh than the relaxation's, leaves forces of up to 0.09 eV/Å, so the moves are rough.", "Another cut of this face gives 1.13 J/m².", "The remaining notes are on the crystal's structure and ground state.", "Another structure of this formula, one built by analogy with a form of YGe₃, in space group Cmcm, lies 19 meV per atom below the crystal."]}, "run_times": {"this_property": ["The learned potential PET-OMat, first guess at the structure, which DFT may not use (16 atoms): 7 s on 4 vCPUs (Intel Xeon).", "The learned potential PET-OMat, screening and relaxations of candidate slabs, 4 runs (at most 112 atoms): from 54 s (1 face) to 2.6 min (12 faces) on 16 vCPUs, summing to 6.3 min.", "r²SCAN relaxation in a fixed cell, 6 runs (cell with vacuum): from 17 s (32 atoms, 25 k-points, 5 steps) to 47 s (64 atoms, 15 k-points, 6 steps) on 16 vCPUs (AMD EPYC), summing to 2.5 min.", "r²SCAN single point, 10 runs: from 17 s (16 atoms, 768 k-points) to 65 s (32 atoms, 440 k-points) on 16 vCPUs (AMD EPYC), summing to 4.9 min.", "Together these used 3.7 vCPU-hours.", "These runs were for 6 cuts of its faces together."]}}